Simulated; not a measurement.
{"formula": "ZnAlON", "space_group": "Pmc2_1", "property": "doping limits", "method": {"name": "r²SCAN supercells of the charged native defects, at one k-point, relaxed in VASP, given their energies by single points in our DFT code, corrected for their size, and set against HSE06's band edges", "program": "VASP 6.6.1 for the supercells' structures, with our DFT code for their energies, our DFT code for the band edges and the permittivity, and pydefect 0.10.1 for the correction", "known_error": "Where two crystals' limits differed by 0.75 eV or more, the one with the lower value had reached the higher measured carrier density in 26 of 26 p-type pairs, mostly against three oxides, and 36 of 47 n-type ones, and in wide gaps the limits can be too hopeful by 0.7 eV or more. Those tests had VASP's energies for the supercells, and not our DFT code's. The cells weren't relaxed again in our DFT code, which would usually change the energies only slightly."}, "notes": ["The limits are from vacancies of Zn, Al, O and N; interstitial Zn, Al, O and N; the antisites O on N, O on Zn, O on Al, N on Zn, N on Al, Zn on O, Zn on N, Al on O, Al on N, Al on Zn, N on O and Zn on Al. Net charges are in brackets, with any spin. With its electrons paired, each is taken at its usual charges, or, if it has none, at growing charges of both signs, up to one that is too great for it, and beyond 4 only as far as its ions' full charges lead. Unpaired electrons are tried where one of those states has a level for them. A listed state needn't be the defect's stable one anywhere in the gap, and at a high charge may include carriers that the host traps beside it. The supercell has 64 atoms, and its images lie 9.8 Å apart. There, at one mean-value k-point, away from Γ, VASP relaxed 170 defect structures with PBEsol, and then, with r²SCAN, each defect's best at each charge that it held. A relaxation stops, often at its first step in the second functional, once it is predicted to gain under 4 meV more in the first or 8 meV in the second, and that gain is counted. One that runs out of steps may have up to 50 meV left. The size correction (after Kumagai and Oba) uses a static permittivity of 8.4 to 10.0 by axis.", "A limit is the Fermi level at which the first of these native defects costs nothing, and says nothing of whether a dopant dissolves or is shallow.", "The remaining notes are on the crystal's structure and ground state.", "The gap of an oxide of Zn, Cd, In or tetravalent Sn in r²SCAN is often half the real one."], "caution": "Some of these results are doubtful; see the notes after them.", "values": {"host_band_gap_eV": 3.44, "p_type_limit_above_valence_band_eV": 1.6, "n_type_limit_below_conduction_band_eV": 0.71, "growth_for_these_limits": "the one that needs the least gas"}, "structure": {"cell": {"a": 3.146, "b": 5.514, "c": 5.084}, "sites": [["Zn", "2a", 0, 0.1504, 0], ["Al", "2b", 0.5, 0.3352, 0.4872], ["O", "2b", 0.5, 0.3609, 0.8456], ["N", "2a", 0, 0.1899, 0.3849]], "relaxed_in": "r²SCAN", "starting_structure": "a calculated one from the Open Quantum Materials Database"}, "ground_state": {"method": "r²SCAN", "program": "our DFT code", "energy_above_hull_meV_per_atom": 0, "magnetic_order": "none"}, "notes_on_the_results": {"notes": ["Aligned by the mean electrostatic potential, HSE06's valence-band top lies 0.74 eV below r²SCAN's, and its conduction-band bottom 0.20 eV above r²SCAN's, whose gap is 2.50 eV with the supercell's settings. The chemical potentials are bounded by the crystal's competing phases, calculated in our DFT code with r²SCAN at 0 K, and by N₂ and O₂ at 1000 K and 1 bar, with free energies from CODATA and the NIST-JANAF tables. Any lower form of its own formula is ignored.", "The formation energies and limits are from single points in our DFT code with r²SCAN, at the same k-point, on the structures that VASP relaxed in that functional. The elements' energies are our DFT code's too, as the chemical potentials are. The structures, the spins and the orbitals that decide which states count are VASP's. So are r²SCAN's own gap and band edges above.", "p-type limit: 1.60 eV, counted from the valence-band top into the gap. With the Fermi level there, O on N (+) costs nothing. This is with chemical potentials, counted from the elements at 0 K, of 0.00 eV for Zn, −3.10 eV for Al, −3.52 eV for O and −0.16 eV for N, in equilibrium with elemental Zn, solid AlN from the Materials Project and solid ZnAl₂O₄ from the Materials Project. By these energies the crystal can't form from N₂ and O₂ at 1000 K and 1 bar (−1.03 eV for N and −1.10 eV for O), so the growth that needs the least of those gases is taken, whether or not it is the best. For p-type doping it is usually the worst.", "In that growth, with the Fermi level at the valence-band top, the formation energies, in the order in which the donors would pin it, are −1.60 eV for O on N (+), −1.53 eV for Al on Zn (+), −0.38 eV for the O vacancy (2+), −0.21 eV for the N vacancy (3+), −0.17 eV for Zn on O (4+), 0.06 eV for Zn on O (3+, spin 1/2), an uncertain amount for Zn on N (3+), 0.38 eV for Zn on O (2+), 1.31 eV for Al on O (5+), 0.54 eV for the N vacancy (2+, spin 1/2), 1.89 eV for Al on O (4+, spin 1/2), 1.92 eV for Zn on N (4+, spin 1/2), 2.81 eV for Zn on N (5+), 1.15 eV for interstitial N (2+, spin 1/2), 1.87 eV for Al on N (3+, spin 1/2), 1.98 eV for Al on O (3+), 3.09 eV for Al on N (4+), 4.96 eV for Al on N (6+), 4.21 eV for Al on N (5+, spin 1/2), 2.86 eV for N on Zn (3+), 1.09 eV for the O vacancy (+, spin 1/2), 1.10 eV for the N vacancy (+), 2.21 eV for Zn on N (2+, spin 1/2), 2.90 eV for interstitial Al (2+, spin 1/2), 2.93 eV for N on Al (2+), 3.52 eV for N on Zn (2+, spin 1/2), 3.96 eV for Al on N (2+), 2.04 eV for interstitial N (+, spin 1), 4.75 eV for Al on O (2+, spin 1/2), 3.03 eV for interstitial Zn (+, spin 1/2), 3.51 eV for Zn on O (+, spin 1/2), 3.57 eV for N on Zn (+), 4.33 eV for N on Al (+, spin 1/2), 8.97 eV for O on Al (2+, spin 1/2), 4.72 eV for Zn on N (+), 6.47 eV for Al on N (+, spin 1/2), 6.80 eV for O on Zn (+, spin 1/2), 7.43 eV for Al on O (+) and 8.43 eV for O on Al (+). The energy of interstitial N (3+) isn't given, since its structure may not be the lowest. The energy of interstitial Al (3+) isn't given, since its structure may not be the lowest. The energy of interstitial Zn (2+) isn't given, since its structure may not be the lowest. Where an amount is called uncertain, the potentials at the distant atoms, on which its correction for the supercell's size is aligned, disagree among themselves. Where a defect costs more at a greater charge, by these energies it never takes that charge with the Fermi level in the gap. O on N (+) has 2 Al at 1.84 Å and 2 Zn at 2.13 Å, where N had 2 Al at 1.84 Å and 2 Zn at 1.97 Å.", "n-type limit: 0.71 eV, counted from the conduction-band bottom into the gap. With the Fermi level there, N on O (−) costs nothing. This is in the same growth.", "In that growth, with the Fermi level at the conduction-band bottom, the formation energies, in the order in which the acceptors would pin it, are −0.71 eV for N on O (−), −0.51 eV for Zn on Al (−), 1.19 eV for the Zn vacancy (2−), 5.05 eV for O on Zn (4−), 4.90 eV for N on Zn (3−), 5.20 eV for O on Zn (3−, spin 1/2), 7.36 eV for N on Al (4−), 9.43 eV for O on Al (5−), 6.10 eV for N on Al (3−, spin 1/2), 8.14 eV for O on Al (4−, spin 1/2), 6.22 eV for O on Al (3−), 4.47 eV for N on Zn (2−, spin 1/2), 6.85 eV for the N vacancy (3−), 2.38 eV for the Zn vacancy (−, spin 1/2), 4.87 eV for O on Zn (2−), 4.89 eV for interstitial N (2−, spin 1/2), 5.62 eV for the N vacancy (2−, spin 1/2), 11.26 eV for Zn on O (4−), 8.87 eV for Zn on N (3−), 6.07 eV for N on Al (2−), 9.65 eV for Zn on O (3−, spin 1/2), 6.66 eV for O on Al (2−, spin 1/2), 8.21 eV for Zn on O (2−), 8.34 eV for Zn on N (2−, spin 1/2), 13.35 eV for Al on O (3−), 4.48 eV for interstitial O (−, spin 1/2), 4.64 eV for the N vacancy (−), 5.08 eV for N on Zn (−), 5.29 eV for N on Al (−, spin 1/2), 5.76 eV for O on Zn (−, spin 1/2), 11.77 eV for Al on N (2−), 12.64 eV for Al on O (2−, spin 1/2), 7.27 eV for Zn on O (−, spin 1/2), 7.52 eV for O on Al (−), 7.93 eV for Zn on N (−), 11.43 eV for Al on O (−) and 11.47 eV for Al on N (−, spin 1/2). The energy of interstitial N (−) isn't given, since its structure may not be the lowest. The energy of interstitial O (2−) isn't given, since its structure may not be the lowest. The energy of interstitial N (3−) isn't given, since its structure may not be the lowest. The energy of the Al vacancy (2−) isn't given, since its structure may not be the lowest. The energy of the Al vacancy (3−) isn't given, since its structure may not be the lowest. Where a defect costs more at a greater charge, by these energies it never takes that charge with the Fermi level in the gap. N on O (−) has 2 Al at 1.82 Å and 2 Zn at 1.96 Å, where O had 2 Al at 1.83 Å and 2 Zn at 2.11 Å.", "HSE06 often falls short in a gap this wide. DD-RSH-CAM, a hybrid whose exact exchange follows the crystal's screening in r²SCAN, puts the band edges 4.5 eV apart, by our DFT code and without spin–orbit coupling. In oxides that is often 0.5 eV or more too wide. With its edges in place of HSE06's, the same defects would give a p-type limit of 2.40 eV and an n-type limit of 0.93 eV. In our tests on four oxides and nitrides, published n-type limits lay within about 0.2 eV of DD-RSH-CAM's, and three p-type ones between the two hybrids'.", "O on Zn (2+), O on Zn (4+), O on Zn (3+), O on Al (3+), N on Al (4+) and N on Al (3+) are left out, since each doesn't hold that charge here, and takes electrons from the valence band or from distant atoms. N on Zn (5−), N on Zn (4−), N on Al (6−), N on Al (5−), Al on N (4−) and Al on N (3−) are left out, since each doesn't hold that charge here, and gives electrons to the conduction band or to distant atoms. Whether a defect holds a charge was tested only in PBEsol or r²SCAN, so a state that is left out might be held with the Fermi level between r²SCAN's band edge and HSE06's. A hole or an electron in a wide orbital that is made of a band's own states is taken to move with that band's edge from r²SCAN to HSE06. The formation energies above include that change, which is 0.20 eV for interstitial Zn (+, spin 1/2), 0.74 eV for O on Al (2+, spin 1/2) and 0.20 eV for Al on O (2−, spin 1/2)."]}, "run_times": {"this_property": ["Our DFT code, r²SCAN single point (8 atoms, 108 k-points): 6 s on 4 vCPUs (AMD EPYC).", "Our DFT code, HSE06 single point with band energies (8 atoms, 108 k-points, bands at 4 k-points): 34 s on 16 vCPUs (AMD EPYC).", "Our DFT code, r²SCAN single point with band energies (8 atoms, 250 k-points, bands at 4 k-points): 9 s on 4 vCPUs (AMD EPYC).", "Our DFT code, r²SCAN DFPT Γ-point phonons, permittivity and Born charges with their ground state (8 atoms, 168 k-points, further k-points of its own for the field's response): 18 s on 16 vCPUs (AMD EPYC).", "pydefect, finite-size charge corrections, 257 runs: 1 to 3 s each on 4 vCPUs (AMD EPYC), summing to 9.9 min.", "Our DFT code, r²SCAN DFPT permittivity and Born charges with their ground state (8 atoms, 168 k-points, further k-points of its own for the field's response): 9 s on 16 vCPUs (AMD EPYC).", "Our DFT code, RPA@r²SCAN dielectric matrix at one q-point with its ground state (8 atoms, 4 k-points, 792 empty bands, 150 eV screening cutoff): 19 s on 4 vCPUs (AMD EPYC).", "Our DFT code, DD-RSH-CAM single point (8 atoms, 108 k-points): 30 s on 16 vCPUs (AMD EPYC).", "Our DFT code, DD-RSH-CAM's screened stand-in single point with band energies (8 atoms, 108 k-points, bands at 4 k-points): 52 s on 16 vCPUs (AMD EPYC).", "Our DFT code, r²SCAN single point, 85 runs (1 k-point): from 8 s (63 atoms, charged cell) to 64 s (63 atoms, spin-polarised, charged cell) on 4 vCPUs (Intel Xeon), summing to 28 min.", "Its runs, timed or not, include those on the perfect crystal, and any on an element, but not those behind its hull of competing phases."]}}